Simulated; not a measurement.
{"formula": "LaPdZn2Al", "space_group": "Imm2", "property": "relaxed structure and formation energy", "method": {"name": "r²SCAN", "program": "dft", "known_error": "On alloys and other crystals with few anions or none in our tests, it missed measured formation enthalpies by 0.05 eV per atom and volumes by 1.5% on average. Its competing phases and elements may have used any of our builds. Put on one zero, their energies agreed within 0.13 meV per atom in nine of ten, but about one magnetic run in fifty ended in another state."}, "notes": ["A learned potential took the relaxation's first steps, and DFT finished it. No distortion of lower symmetry was looked for, except any that an order of spins or orbitals brings, so the crystal may be unstable against one.", "The hull is built from a list of measured and predicted phases of these elements, in the same method. Most of those were relaxed by a learned potential and then loosely by DFT, which in a few left the potential's cell as it was.", "In our tests the cohesive energies of 22 transition metals missed by 0.4 eV per atom on average, and a compound carries its elements' errors in proportion.", "The states at the Fermi level are averaged over about 0.1 eV.", "A label such as Zn1 counts that element's sites, in the structure's order.", "Our list of phases has no other structure of this formula, so none was compared."], "structure": {"cell": {"a": 4.152, "b": 4.306, "c": 11.019}, "sites": [["La", "2a", 0, 0, 0], ["Pd", "2a", 0, 0, 0.378], ["Zn", "2a", 0, 0, 0.6119], ["Zn", "2b", 0, 0.5, 0.2466], ["Al", "2b", 0, 0.5, 0.7492]], "relaxed_in": "r²SCAN", "before_relaxation": {"source": "a calculated one from the Alexandria database", "space_group": "Imm2", "cell": {"a": 4.112, "b": 4.337, "c": 11.246}, "sites": [["La", "2a", 0, 0, 0], ["Pd", "2a", 0, 0, 0.3821], ["Zn", "2a", 0, 0, 0.6122], ["Zn", "2b", 0, 0.5, 0.2512], ["Al", "2b", 0, 0.5, 0.7503]]}}, "values": {"formation_energy_eV_per_atom": -0.583, "energy_above_hull_meV_per_atom": 57, "cohesive_energy_eV_per_atom": 3.5, "band_gap_eV": 0.0, "states_at_fermi_level_per_eV_per_atom": 0.69, "unenhanced_sommerfeld_coefficient_mJ_per_K2_per_mol_of_atoms": 1.62, "density_g_per_cm3": 6.79, "volume_Å3_per_atom": 19.7, "magnetic_order": "none", "dimensions_of_bonding": 3, "is_polar": true, "nearest_neighbours_Å": {"Pd–Al": 2.51, "Zn–Zn": 2.55, "La–Zn": 3.24}, "neighbours": {"La": "8 Zn (4 at 3.24, 2 at 3.47 and 2 at 3.48 Å), 4 Pd at 3.28 Å and 4 Al (2 at 3.44 and 2 at 3.50 Å)", "Pd": "2 Al at 2.51 Å, 3 Zn (1 at 2.58 and 2 at 2.60 Å) and 4 La at 3.28 Å", "Zn1": "2 Zn at 2.55 Å, 1 Pd at 2.58 Å, 2 Al at 2.63 Å and 4 La at 3.24 Å", "Zn2": "2 Zn at 2.55 Å, 2 Pd at 2.60 Å, 4 Al at 2.99 Å and 4 La (2 at 3.47 and 2 at 3.48 Å) [distorted cuboctahedron]", "Al": "2 Pd at 2.51 Å, 6 Zn (2 at 2.63 and 4 at 2.99 Å) and 4 La (2 at 3.44 and 2 at 3.50 Å) [distorted cuboctahedron]"}, "lowest_mixture_of_other_formulas": [{"formula": "LaPd2Al3", "space_group": "P6/mmm", "share_of_atoms": 0.4, "formation_energy_eV_per_atom": -0.877, "structure_is_from": "the Materials Project"}, {"formula": "LaZn4", "space_group": "Cmcm", "share_of_atoms": 0.333, "formation_energy_eV_per_atom": -0.372, "structure_is_from": "the Materials Project"}, {"formula": "LaPdZn2", "space_group": "Cmcm", "share_of_atoms": 0.267, "formation_energy_eV_per_atom": -0.618, "structure_is_by_analogy": true}], "energy_above_that_mixture_meV_per_atom": 57}, "notes_on_the_results": {"notes": ["The formation energy is relative to double hcp La, fcc Pd (ferromagnetic in r²SCAN, unlike the real metal; the moments lower that metal by about 10 meV per Pd atom), hcp Zn and fcc Al.", "No lower state came from starting with parallel or opposed spins."]}, "run_times": {"relaxation_and_ground_state": ["The learned potential PET-MAD, first guess at the structure, which DFT may not use (5 atoms): 11 s on 4 vCPUs (Intel Xeon).", "r²SCAN single point, 10 runs: from 10 s (5 atoms, 480 k-points, light settings) to 22 s (10 atoms, 160 k-points, spin-polarised, light settings) on 4 vCPUs (AMD EPYC), summing to 2.4 min.", "r²SCAN single point, 3 runs (10 atoms, spin-polarised, light settings): from 14 s to 15 s (both of those: 240 k-points) on 16 vCPUs (AMD EPYC), summing to 44 s.", "r²SCAN relaxation (5 atoms, 432 k-points, 6 steps): 27 s on 4 vCPUs (AMD EPYC).", "r²SCAN single point with band energies (5 atoms, 480 k-points, bands at 331 k-points): 16 s on 4 vCPUs (AMD EPYC).", "Together these used 25 vCPU-minutes."]}}